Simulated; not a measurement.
{"formula": "Pd2Bi3", "space_group": "R-3c", "property": "electric field gradients and quadrupole couplings", "method": {"name": "r²SCAN+rVV10", "program": "our DFT code", "known_error": "In our tests on 74 crystals, 83 quadrupole couplings of various elements lay typically 10% from the measured ones, and within 25% four times in five, though small ones can be far off."}, "notes": ["The gradients are for atoms at rest. Vzz is the tensor's principal value of largest size. A coupling is the size of eQVzz/h, for the isotope's tabulated quadrupole moment Q (Stone, IAEA, INDC(NDS)-0833, 2021, and for Bi arXiv:2503.19488). The gradients are calculated with harder PAW data than usual, which can change the gradients at elements other than Bi by about a tenth.", "Spin–orbit coupling is left out, which can move the gradients at and beside Bi. In our tests it moved some heavy elements' by next to nothing, and Bi's in Bi₂Se₃ by over half.", "The gradient at Pd is what is left of large parts that cancel. In our repeats of gradients over 0.3 × 10²¹ V/m² that passed our other checks, our DFT code's and VASP's sizes differed by over a quarter at 3 of 36 sites of Pd and 12 of 55 of Pt."], "caution": "Some of these results are doubtful; see the notes after them.", "values": {"sites": {"Pd": {"Vzz_1e21_V_per_m2": -2.99, "asymmetry": 0.0, "isotope": "105Pd", "quadrupole_coupling_size_MHz": 47.6, "highest_NQR_line_MHz": 14.3}, "Bi": {"Vzz_1e21_V_per_m2": 31.1, "asymmetry": 0.55, "Vzz_axis": "at 89° to its shortest bond (to Pd)", "isotope": "209Bi", "quadrupole_coupling_size_MHz": 318, "highest_NQR_line_MHz": 51.7}}}, "structure": {"cell": {"a": 7.195, "c": 16.778}, "sites": [["Pd", "12c", 0, 0, 0.1641], ["Bi", "18e", 0.3394, 0, 0.25]], "relaxed_in": "r²SCAN+rVV10", "starting_structure": "a calculated one from the Alexandria database"}, "ground_state": {"method": "r²SCAN+rVV10", "program": "our DFT code", "energy_above_hull_meV_per_atom": 59, "magnetic_order": "none"}, "notes_on_the_results": {"notes": ["By Löwdin's projections, Bi's p orbital along the axis of Vzz holds 0.99 electrons, and the two across it 1.08 each on average. These counts move charge from anions to cations, so they compare only between sites with like neighbours, and to about 0.03 electron. In our tests an imbalance of under 0.2 electron followed the gradient poorly.", "At Pd, a coarser mesh of k-points may change the gradient by up to a quarter, or by 0.04 × 10²¹ V/m² where it is small."]}, "run_times": {"this_property": ["Our DFT code, r²SCAN+rVV10 single point with electric field gradients, 2 runs (10 atoms, 800 eV cutoff): 39 s (9×9×9 k-mesh) and 47 s (12×12×12 k-mesh) on 16 vCPUs.", "Our DFT code, r²SCAN+rVV10 single point (10 atoms, 7×7×7 k-mesh): 34 s on 4 vCPUs (Intel Xeon).", "Together these used 25 vCPU-minutes."]}}